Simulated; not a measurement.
{"formula": "TbRhIn", "space_group": "P-62m", "property": "surface energy and work function", "of": {"face": "(0 0 0 1)", "terminations": ["Tb3Rh, with Rh2In3 at 1.96 Å beneath it as cut", "Rh2In3, with Tb3Rh at 1.96 Å beneath it as cut"]}, "method": {"name": "r²SCAN on a slab", "program": "our DFT code", "known_error": "In our r²SCAN tests, work functions were 0.2 eV too low on average and up to 0.7 (37 faces of 16 crystals), and five elements' mean surface energies within 21% of measurement; compounds' are untested."}, "notes": ["The surface stress is rough: in our test on one face of a metal, it went from 0.8 to 1.9 N/m with the mesh and the thickness.", "The cut breaks 18.6 Tb–In (3.20 to 3.31 Å), 12.4 Tb–Rh (3.00 Å) and 6.2 Rh–In (2.74 Å) bonds per nm², for the two new faces together.", "The slab's two sides differ, so its energy and stress are their means, and any pair of numbers is in the order of the terminations.", "The slab is bare and stoichiometric. A learned potential (PET-OMat) chose its cut and starting positions, from which r²SCAN relaxed it, with its middle held. A reconstruction may have been missed, and no other thickness was tried.", "The remaining notes are on the crystal's structure and ground state.", "A real form can lie above another if it is made at high pressure or temperature. DFT can also misrank two forms, as r²SCAN puts rutile above anatase, and hcp Co above bcc.", "Tb is calculated as trivalent, with its 4f electrons held in the core, so their moment and levels are left out. Its PAW file is pslibrary's, regenerated with an added f projector that was set by agreement with VASP."], "caution": "The crystal's structure or ground state is in some doubt; see the notes after the results.", "structure": {"cell": {"a": 7.483, "c": 3.921}, "sites": [["Tb", "3f", 0.4074, 0, 0], ["Rh", "1a", 0, 0, 0], ["Rh", "2d", "1/3", "2/3", 0.5], ["In", "3g", 0.7447, 0, 0.5]], "relaxed_in": "r²SCAN", "starting_structure": "a measured one from the Crystallography Open Database", "slab": {"atoms": 27, "thickness_A": 11.8, "surface_cell": {"a": 7.48, "b": 7.48, "gamma": 120.0}}}, "values": {"mean_surface_energy_J_per_m2": 1.36, "work_function_eV": [3.18, 4.12], "mean_tensile_surface_stress_averaged_over_directions_N_per_m": 0.8, "outer_atoms_move_out_from_slab_middle_A": [{"Tb": -0.12, "Rh": -0.06}, {"Rh": -0.31, "In": 0.03}]}, "ground_state": {"method": "r²SCAN", "program": "our DFT code", "energy_above_hull_meV_per_atom": 6, "magnetic_order_without_4f_moments": "none"}, "notes_on_the_results": {"notes": ["The remaining notes are on the crystal's structure and ground state.", "The crystal lies 6 meV per atom above another structure of this formula, one built by analogy with a form of LuRhIn, in space group Pnma."]}, "run_times": {"this_property": ["The learned potential PET-OMat, first guess at the structure, which DFT may not use (9 atoms): 9 s on 4 vCPUs (Intel Xeon).", "The learned potential PET-OMat, screening and relaxations of candidate slabs, 3 runs (at most 112 atoms): from 26 s (1 face) to 3.5 min (10 faces) on 16 vCPUs, summing to 4.5 min.", "Our DFT code, r²SCAN relaxation in a fixed cell, 3 runs (cell with vacuum): from 21 s (27 atoms, 25 k-points, 4 steps) to 1.8 min (36 atoms, 25 k-points, 5 steps) on 16 vCPUs, summing to 2.6 min.", "Our DFT code, r²SCAN single point, 3 runs (cell with vacuum): from 30 s (27 atoms, 64 k-points) to 2.7 min (36 atoms, 49 k-points) on 16 vCPUs (Intel Xeon), summing to 4.5 min.", "Our DFT code, r²SCAN single point, 3 runs (9 atoms): from 73 s (1,088 k-points) to 4.4 min (1,176 k-points) on 4 vCPUs (Intel Xeon), summing to 9.7 min.", "Together these used 3.8 vCPU-hours.", "These runs were for 3 cuts of its faces together."]}}